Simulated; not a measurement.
{"material": "amorphous Sc₂O₃ on Ge", "family": "amorphous insulators on silicon, germanium and other cubic channels", "design": {"channel": "Ge", "host": "Sc", "guest": null, "share": 0.4, "nitrogen": 0}, "what": "one periodic stack of amorphous Sc₂O₃ and Ge(001), with two interfaces", "formula": "Sc52Ge88O94", "method": "A stack is periodic, with two abrupt interfaces on Ge(001), and has no native oxide, interlayer, hydrogen or fixed charge. The insulator has just enough extra anions to take the electrons of the faces' cut bonds. The insulator was melted and quenched between the faces by the learned potential PET-MAD, with every mass set to 25 u, under restraints that keep the channel whole, its back bonds free of anions, the anions apart and the film unpolarised. Then r²SCAN relaxed it for up to about eight steps at one k-point, with the channel's inner planes held, and lined up the two sides by the potentials at their atoms. The insulator's edges are medians over 6 cells of the glass alone, which PET-MAD quenched and r²SCAN relaxed. They are from PBE0 with 1/ε∞ of exact exchange, in one snapshot of PET-MAD's zero-point and 300 K vibrations. The channel's edges are HSE06's at r²SCAN's lattice, with the valence edge raised as spin–orbit coupling raises r²SCAN's. The code is our DFT code, but for the channel's lattice and spin–orbit shift and the glass's ε∞, which are VASP's.", "check_against_measurements": {"summary": "This method failed its check, against internal photoemission from one group on 12 channels and photoemission from seven groups on silicon. Between channels, a change in the insulator's conduction edge over the channel's valence edge was 0.68 eV off (root mean square), where 0.5 was allowed and predicting no change gives 0.70. A change of insulator was 0.69 eV off for electrons, against 0.64, and 0.87 for holes, against 0.92. Without silica, both were about twice as far off as predicting no change. Against internal photoemission, the conduction edges of insulators other than silica lay 0.5 eV too low on silicon, on average, and 0.5 eV too high on germanium. Barriers for holes were 0.7 eV too high on average, and Al₂O₃'s and HfO₂'s on silicon 0.9 to 2.3 eV too high. Nine of the alloy channels weren't compared, SiGe among them. The channel's gap, which the barrier for electrons subtracts, is unchecked, as are the density, the permittivity and the bonds.", "properties": {}}, "caveats": ["The potential feels no long-range field, and it sets where the ions near the interface end up, and so the interface's dipole. Melting eight pairs again in r²SCAN moved their mean barriers by up to 0.7 eV, and the standard errors leave that out.", "A stack has a gap if r²SCAN gives it over 0.3 eV at its one k-point. The others are averaged in, and the mean is unsound if they are the majority.", "By our own rule, a cell is partly crystallised if its cations' strongest Bragg peak is over half a perfect crystal's. Glassy ones have 0.15 to 0.4 of it, and some lie between.", "The hybrid's gaps of these glasses can miss those of real films by about 2 eV either way. Silica's is 9.9 eV against a measured 8.9 (Afanas'ev and Stesmans, 2000)."], "this_stack": {"electron_barrier_ev": 1.968, "hole_barrier_ev": 3.191, "r2scan_gap_at_one_k_point_ev": 0.942}, "mean_of_all_stacks": {"electron_barrier_ev": 2.438, "hole_barrier_ev": 2.721, "percent_with_a_gap": 90.0}, "partly_crystallised": false, "strongest_bragg_peak_of_the_cations": 0.315, "mean_atom_of_the_channel_faces": {"bonds_to_insulator_anions": 2.0, "bonds_to_insulator_cations": 0.0, "bonds_along_the_face": 0.0, "share_with_under_four_bonds": 0.0}, "largest_force_left_ev_angstrom": 0.272, "quench_ps": 14.1, "structure_from_learned_potential": {"lattice_angstrom": [[11.361, 0.0, 0.0], [0.0, 11.361, 0.0], [0.0, 0.0, 32.726]], "sites_fractional": [["Ge", 0.0351, 0.0336, 0.4283], ["Ge", 0.2506, 0.2294, 0.4358], ["Ge", 0.969, 0.4884, 0.4396], ["Ge", 0.272, 0.7565, 0.434], ["Ge", 0.4788, 0.9655, 0.4352], ["Ge", 0.767, 0.2686, 0.435], ["Ge", 0.5212, 0.5353, 0.4402], ["Ge", 0.7489, 0.7314, 0.4349], ["Ge", 0.1315, 0.3835, 0.3982], ["Ge", 0.3784, 0.1163, 0.3908], ["Ge", 0.1375, 0.8781, 0.3904], ["Ge", 0.3878, 0.6294, 0.3896], ["Ge", 0.6221, 0.3823, 0.3954], ["Ge", 0.8792, 0.1337, 0.3902], ["Ge", 0.6319, 0.872, 0.3927], ["Ge", 0.8767, 0.6206, 0.3892], ["Ge", 0.0075, 0.2599, 0.349], ["Ge", 0.2538, 0.9996, 0.3456], ["Ge", 0.0042, 0.7522, 0.3489], ["Ge", 0.2529, 0.5023, 0.35], ["Ge", 0.5028, 0.2518, 0.3501], ["Ge", 0.7535, 0.0023, 0.3492], ["Ge", 0.5064, 0.7549, 0.3466], ["Ge", 0.7463, 0.4982, 0.3476], ["Ge", 0.125, 0.125, 0.3038], ["Ge", 0.375, 0.375, 0.3038], ["Ge", 0.125, 0.625, 0.3038], ["Ge", 0.375, 0.875, 0.3038], ["Ge", 0.625, 0.125, 0.3038], ["Ge", 0.875, 0.375, 0.3038], ["Ge", 0.625, 0.625, 0.3038], ["Ge", 0.875, 0.875, 0.3038], ["Ge", 0.0, 0.0, 0.2604], ["Ge", 0.25, 0.25, 0.2604], ["Ge", 0.0, 0.5, 0.2604], ["Ge", 0.25, 0.75, 0.2604], ["Ge", 0.5, 0.0, 0.2604], ["Ge", 0.75, 0.25, 0.2604], ["Ge", 0.5, 0.5, 0.2604], ["Ge", 0.75, 0.75, 0.2604], ["Ge", 0.125, 0.375, 0.217], ["Ge", 0.375, 0.125, 0.217], ["Ge", 0.125, 0.875, 0.217], ["Ge", 0.375, 0.625, 0.217], ["Ge", 0.625, 0.375, 0.217], ["Ge", 0.875, 0.125, 0.217], ["Ge", 0.625, 0.875, 0.217], ["Ge", 0.875, 0.625, 0.217], ["Ge", 0.0, 0.25, 0.1736], ["Ge", 0.25, 0.0, 0.1736], ["Ge", 0.0, 0.75, 0.1736], ["Ge", 0.25, 0.5, 0.1736], ["Ge", 0.5, 0.25, 0.1736], ["Ge", 0.75, 0.0, 0.1736], ["Ge", 0.5, 0.75, 0.1736], ["Ge", 0.75, 0.5, 0.1736], ["Ge", 0.125, 0.125, 0.1302], ["Ge", 0.375, 0.375, 0.1302], ["Ge", 0.125, 0.625, 0.1302], ["Ge", 0.375, 0.875, 0.1302], ["Ge", 0.625, 0.125, 0.1302], ["Ge", 0.875, 0.375, 0.1302], ["Ge", 0.625, 0.625, 0.1302], ["Ge", 0.875, 0.875, 0.1302], ["Ge", 0.999, 0.9999, 0.0871], ["Ge", 0.249, 0.2522, 0.0846], ["Ge", 0.9971, 0.4998, 0.0836], ["Ge", 0.2564, 0.7497, 0.0859], ["Ge", 0.5008, 0.996, 0.0861], ["Ge", 0.7478, 0.2566, 0.0857], ["Ge", 0.4992, 0.5012, 0.0818], ["Ge", 0.7566, 0.7464, 0.0865], ["Ge", 0.1252, 0.3785, 0.0388], ["Ge", 0.3754, 0.1213, 0.0431], ["Ge", 0.129, 0.8766, 0.0461], ["Ge", 0.3828, 0.6404, 0.0363], ["Ge", 0.6287, 0.3748, 0.037], ["Ge", 0.8846, 0.1386, 0.0449], ["Ge", 0.6357, 0.8731, 0.0443], ["Ge", 0.8789, 0.6319, 0.0385], ["Ge", 0.0188, 0.2295, 0.9938], ["Ge", 0.2308, 0.0145, 0.0005], ["Ge", 0.0278, 0.7486, 0.9974], ["Ge", 0.2285, 0.5321, 0.9981], ["Ge", 0.5204, 0.2143, 0.9982], ["Ge", 0.7456, 0.0241, 0.0055], ["Ge", 0.5447, 0.7471, 0.9914], ["Ge", 0.7405, 0.5216, 0.9934], ["O", 0.3414, 0.4894, 0.6618], ["O", 0.8346, 0.4168, 0.6755], ["O", 0.1175, 0.1124, 0.9794], ["O", 0.0773, 0.9653, 0.7033], ["O", 0.1177, 0.6295, 0.9795], ["Sc", 0.1427, 0.6334, 0.7581], ["O", 0.535, 0.6221, 0.7134], ["O", 0.5761, 0.1393, 0.7359], ["O", 0.1591, 0.0716, 0.8025], ["O", 0.1764, 0.4251, 0.506], ["O", 0.6804, 0.5902, 0.6378], ["Sc", 0.5423, 0.8886, 0.6416], ["O", 0.045, 0.2886, 0.5614], ["Sc", 0.5139, 0.2266, 0.6824], ["O", 0.8706, 0.1163, 0.7185], ["O", 0.6226, 0.3667, 0.7183], ["Sc", 0.7816, 0.283, 0.7124], ["O", 0.3873, 0.8494, 0.4579], ["O", 0.8865, 0.7665, 0.5572], ["Sc", 0.5273, 0.2771, 0.7698], ["O", 0.1976, 0.6886, 0.6302], ["O", 0.9377, 0.6304, 0.6408], ["O", 0.4477, 0.7361, 0.6296], ["Sc", 0.9923, 0.5004, 0.6781], ["Sc", 0.1162, 0.9319, 0.9207], ["O", 0.96, 0.2077, 0.7963], ["Sc", 0.9322, 0.0126, 0.6669], ["O", 0.1212, 0.4085, 0.6472], ["O", 0.6986, 0.9354, 0.7713], ["O", 0.9459, 0.2476, 0.946], ["O", 0.264, 0.9458, 0.9546], ["O", 0.6207, 0.0982, 0.9795], ["Sc", 0.4736, 0.3698, 0.5811], ["Sc", 0.1158, 0.9059, 0.8199], ["O", 0.0301, 0.0677, 0.8835], ["Sc", 0.1342, 0.8128, 0.6728], ["Sc", 0.3795, 0.0888, 0.5973], ["Sc", 0.6754, 0.5247, 0.6956], ["O", 0.3918, 0.5353, 0.5778], ["O", 0.8205, 0.0538, 0.6196], ["O", 0.2921, 0.7881, 0.7019], ["Sc", 0.218, 0.2665, 0.5279], ["Sc", 0.2764, 0.1702, 0.767], ["O", 0.2833, 0.3421, 0.5806], ["O", 0.2088, 0.6791, 0.4741], ["O", 0.4553, 0.4341, 0.7974], ["O", 0.0015, 0.8657, 0.63], ["O", 0.9855, 0.9484, 0.468], ["Sc", 0.2894, 0.5707, 0.514], ["Sc", 0.9103, 0.7969, 0.7428], ["O", 0.2424, 0.2733, 0.8802], ["Sc", 0.3051, 0.798, 0.5914], ["O", 0.6263, 0.7343, 0.5428], ["O", 0.0935, 0.4627, 0.7286], ["Sc", 0.3412, 0.862, 0.7529], ["Sc", 0.6392, 0.7712, 0.7499], ["O", 0.3055, 0.5636, 0.7389], ["O", 0.6967, 0.2127, 0.478], ["O", 0.2846, 0.4658, 0.9551], ["Sc", 0.8807, 0.3804, 0.9048], ["O", 0.1319, 0.8313, 0.5581], ["O", 0.6853, 0.0438, 0.5566], ["O", 0.9574, 0.5588, 0.4877], ["O", 0.3735, 0.728, 0.5402], ["O", 0.3804, 0.2877, 0.7251], ["Sc", 0.6643, 0.1607, 0.6122], ["O", 0.4543, 0.2389, 0.9518], ["Sc", 0.1617, 0.2541, 0.6156], ["Sc", 0.2416, 0.511, 0.6104], ["O", 0.6975, 0.8363, 0.6204], ["Sc", 0.5972, 0.4454, 0.8399], ["Sc", 0.0307, 0.3972, 0.7849], ["Sc", 0.8221, 0.2952, 0.8238], ["Sc", 0.7985, 0.9097, 0.8185], ["Sc", 0.0205, 0.4597, 0.5355], ["O", 0.8364, 0.8826, 0.6957], ["O", 0.326, 0.0269, 0.7323], ["O", 0.5172, 0.0663, 0.64], ["Sc", 0.029, 0.7032, 0.5936], ["O", 0.5587, 0.3171, 0.6301], ["O", 0.5604, 0.8366, 0.947], ["O", 0.0057, 0.8381, 0.9551], ["O", 0.6957, 0.1768, 0.6732], ["O", 0.7485, 0.9758, 0.8748], ["O", 0.4568, 0.4087, 0.877], ["Sc", 0.8769, 0.1004, 0.9089], ["O", 0.4917, 0.1968, 0.5615], ["O", 0.2009, 0.7941, 0.7824], ["O", 0.821, 0.7709, 0.4808], ["O", 0.8004, 0.235, 0.8831], ["O", 0.4048, 0.2025, 0.8066], ["O", 0.6487, 0.6224, 0.4587], ["O", 0.3291, 0.2383, 0.4817], ["Sc", 0.0176, 0.093, 0.7553], ["Sc", 0.5435, 0.6323, 0.5856], ["Sc", 0.9196, 0.1686, 0.5798], ["O", 0.1897, 0.3193, 0.7986], ["O", 0.8782, 0.3645, 0.4544], ["O", 0.1436, 0.1889, 0.7227], ["Sc", 0.7992, 0.7343, 0.6569], ["O", 0.0419, 0.7069, 0.7147], ["O", 0.8507, 0.403, 0.7695], ["Sc", 0.5952, 0.1315, 0.5161], ["O", 0.4763, 0.7678, 0.7748], ["O", 0.6363, 0.5784, 0.7941], ["O", 0.9544, 0.0026, 0.5531], ["O", 0.432, 0.518, 0.4831], ["Sc", 0.3829, 0.6483, 0.6817], ["O", 0.8079, 0.7467, 0.7936], ["O", 0.011, 0.575, 0.7942], ["O", 0.7849, 0.2757, 0.5882], ["O", 0.3015, 0.1838, 0.6468], ["O", 0.5907, 0.8769, 0.7001], ["O", 0.2424, 0.9396, 0.6321], ["O", 0.7764, 0.6657, 0.7161], ["O", 0.7976, 0.9923, 0.9545], ["O", 0.1243, 0.5719, 0.5658], ["O", 0.8049, 0.4691, 0.949], ["Sc", 0.7552, 0.4473, 0.6024], ["Sc", 0.3548, 0.3459, 0.9215], ["Sc", 0.6908, 0.0233, 0.7172], ["O", 0.5325, 0.9925, 0.4858], ["Sc", 0.6442, 0.9688, 0.925], ["O", 0.041, 0.1233, 0.628], ["Sc", 0.1004, 0.2105, 0.848], ["O", 0.6499, 0.298, 0.8127], ["O", 0.9907, 0.3553, 0.8534], ["O", 0.1412, 0.8449, 0.8722], ["O", 0.8632, 0.5239, 0.5624], ["O", 0.7796, 0.4666, 0.8514], ["Sc", 0.8176, 0.5635, 0.8001], ["Sc", 0.9909, 0.8564, 0.5154], ["Sc", 0.2232, 0.0671, 0.6855], ["Sc", 0.7949, 0.924, 0.5785], ["Sc", 0.2562, 0.4031, 0.7065], ["Sc", 0.1082, 0.9829, 0.5906], ["O", 0.2192, 0.1141, 0.5685], ["O", 0.1304, 0.1371, 0.4539], ["O", 0.4355, 0.9258, 0.5761], ["O", 0.6161, 0.4791, 0.5671], ["Sc", 0.3394, 0.3413, 0.8331], ["O", 0.6286, 0.6217, 0.9766], ["Sc", 0.4674, 0.5865, 0.7693], ["Sc", 0.783, 0.6476, 0.5245], ["Sc", 0.4916, 0.8425, 0.5241], ["O", 0.9565, 0.929, 0.7872]]}, "structure_after_r2scan": {"lattice_angstrom": [[11.361, 0.0, 0.0], [0.0, 11.361, 0.0], [0.0, 0.0, 32.726]], "sites_fractional": [["Ge", 0.0306, 0.0277, 0.4311], ["Ge", 0.2382, 0.2319, 0.4362], ["Ge", 0.9583, 0.4904, 0.4397], ["Ge", 0.263, 0.7515, 0.4311], ["Ge", 0.4622, 0.9668, 0.4347], ["Ge", 0.7616, 0.2644, 0.4399], ["Ge", 0.5121, 0.5292, 0.437], ["Ge", 0.7336, 0.7308, 0.4316], ["Ge", 0.1227, 0.3857, 0.3988], ["Ge", 0.3673, 0.1191, 0.3912], ["Ge", 0.1322, 0.8796, 0.3902], ["Ge", 0.3832, 0.6293, 0.3876], ["Ge", 0.6218, 0.3764, 0.3966], ["Ge", 0.8739, 0.1308, 0.3938], ["Ge", 0.6199, 0.8767, 0.3929], ["Ge", 0.869, 0.6213, 0.3884], ["Ge", 0.0027, 0.2564, 0.35], ["Ge", 0.2509, 0.9979, 0.3448], ["Ge", 0.0013, 0.7512, 0.3481], ["Ge", 0.249, 0.4989, 0.349], ["Ge", 0.5009, 0.2492, 0.3499], ["Ge", 0.7512, 0.0022, 0.3493], ["Ge", 0.5042, 0.7543, 0.3455], ["Ge", 0.7429, 0.4947, 0.3472], ["Ge", 0.125, 0.125, 0.3038], ["Ge", 0.375, 0.375, 0.3038], ["Ge", 0.125, 0.625, 0.3038], ["Ge", 0.375, 0.875, 0.3038], ["Ge", 0.625, 0.125, 0.3038], ["Ge", 0.875, 0.375, 0.3038], ["Ge", 0.625, 0.625, 0.3038], ["Ge", 0.875, 0.875, 0.3038], ["Ge", 0.0, 0.0, 0.2604], ["Ge", 0.25, 0.25, 0.2604], ["Ge", 0.0, 0.5, 0.2604], ["Ge", 0.25, 0.75, 0.2604], ["Ge", 0.5, 0.0, 0.2604], ["Ge", 0.75, 0.25, 0.2604], ["Ge", 0.5, 0.5, 0.2604], ["Ge", 0.75, 0.75, 0.2604], ["Ge", 0.125, 0.375, 0.217], ["Ge", 0.375, 0.125, 0.217], ["Ge", 0.125, 0.875, 0.217], ["Ge", 0.375, 0.625, 0.217], ["Ge", 0.625, 0.375, 0.217], ["Ge", 0.875, 0.125, 0.217], ["Ge", 0.625, 0.875, 0.217], ["Ge", 0.875, 0.625, 0.217], ["Ge", 0.0, 0.25, 0.1736], ["Ge", 0.25, 0.0, 0.1736], ["Ge", 0.0, 0.75, 0.1736], ["Ge", 0.25, 0.5, 0.1736], ["Ge", 0.5, 0.25, 0.1736], ["Ge", 0.75, 0.0, 0.1736], ["Ge", 0.5, 0.75, 0.1736], ["Ge", 0.75, 0.5, 0.1736], ["Ge", 0.125, 0.125, 0.1302], ["Ge", 0.375, 0.375, 0.1302], ["Ge", 0.125, 0.625, 0.1302], ["Ge", 0.375, 0.875, 0.1302], ["Ge", 0.625, 0.125, 0.1302], ["Ge", 0.875, 0.375, 0.1302], ["Ge", 0.625, 0.625, 0.1302], ["Ge", 0.875, 0.875, 0.1302], ["Ge", 0.9985, 0.9992, 0.0874], ["Ge", 0.2489, 0.2511, 0.0853], ["Ge", 0.9963, 0.5015, 0.0848], ["Ge", 0.2557, 0.7498, 0.0857], ["Ge", 0.4983, 0.9969, 0.0866], ["Ge", 0.7466, 0.2563, 0.0862], ["Ge", 0.4988, 0.501, 0.0829], ["Ge", 0.756, 0.7465, 0.0865], ["Ge", 0.1254, 0.3811, 0.041], ["Ge", 0.3699, 0.1178, 0.0429], ["Ge", 0.1264, 0.8762, 0.0456], ["Ge", 0.3806, 0.6348, 0.0367], ["Ge", 0.6257, 0.3746, 0.0379], ["Ge", 0.8779, 0.1329, 0.0452], ["Ge", 0.6299, 0.8715, 0.045], ["Ge", 0.8772, 0.6289, 0.0383], ["Ge", 0.0152, 0.2346, 0.9989], ["Ge", 0.2234, 0.014, 0.999], ["Ge", 0.0257, 0.7452, 0.9983], ["Ge", 0.2274, 0.5275, 0.9978], ["Ge", 0.5127, 0.2182, 0.0006], ["Ge", 0.7333, 0.0227, 0.0057], ["Ge", 0.5404, 0.7412, 0.994], ["Ge", 0.7382, 0.517, 0.994], ["O", 0.3138, 0.4366, 0.6473], ["O", 0.8124, 0.3702, 0.6812], ["O", 0.1132, 0.1206, 0.9832], ["O", 0.0448, 0.9289, 0.6998], ["O", 0.1219, 0.632, 0.9805], ["Sc", 0.12, 0.5882, 0.7513], ["O", 0.5057, 0.5691, 0.7051], ["O", 0.5445, 0.09, 0.7379], ["O", 0.1311, 0.0314, 0.8006], ["O", 0.1291, 0.4038, 0.5025], ["O", 0.6648, 0.5345, 0.6375], ["Sc", 0.4974, 0.8467, 0.6394], ["O", 0.9939, 0.2546, 0.5561], ["Sc", 0.4867, 0.1849, 0.685], ["O", 0.8406, 0.0706, 0.7184], ["O", 0.5954, 0.3165, 0.721], ["Sc", 0.7548, 0.2331, 0.7134], ["O", 0.3758, 0.8444, 0.4567], ["O", 0.8455, 0.7347, 0.5558], ["Sc", 0.5044, 0.2298, 0.7714], ["O", 0.1576, 0.6562, 0.6232], ["O", 0.9016, 0.5995, 0.6396], ["O", 0.412, 0.6911, 0.6195], ["Sc", 0.958, 0.4672, 0.6768], ["Sc", 0.1076, 0.9102, 0.9164], ["O", 0.9316, 0.1616, 0.7982], ["Sc", 0.8942, 0.9733, 0.6635], ["O", 0.0825, 0.3733, 0.6452], ["O", 0.6696, 0.8827, 0.7684], ["O", 0.943, 0.2562, 0.9505], ["O", 0.2481, 0.9482, 0.952], ["O", 0.6153, 0.1066, 0.9831], ["Sc", 0.4091, 0.3403, 0.5934], ["Sc", 0.1022, 0.8594, 0.8117], ["O", 0.0186, 0.0541, 0.8903], ["Sc", 0.1067, 0.7785, 0.6682], ["Sc", 0.3371, 0.0579, 0.597], ["Sc", 0.6531, 0.4716, 0.6939], ["O", 0.314, 0.5152, 0.5643], ["O", 0.7771, 0.0178, 0.6165], ["O", 0.2724, 0.7423, 0.6922], ["Sc", 0.17, 0.2385, 0.5232], ["Sc", 0.2485, 0.1295, 0.7652], ["O", 0.2306, 0.3106, 0.5769], ["O", 0.1938, 0.6583, 0.4658], ["O", 0.4295, 0.3916, 0.795], ["O", 0.9702, 0.8368, 0.6275], ["O", 0.0009, 0.9332, 0.4709], ["Sc", 0.261, 0.5353, 0.5035], ["Sc", 0.8805, 0.753, 0.7378], ["O", 0.2183, 0.2479, 0.8805], ["Sc", 0.2639, 0.7673, 0.5844], ["O", 0.5916, 0.7191, 0.537], ["O", 0.0685, 0.4179, 0.7252], ["Sc", 0.3273, 0.8151, 0.7427], ["Sc", 0.612, 0.7167, 0.7496], ["O", 0.2784, 0.5136, 0.7272], ["O", 0.6883, 0.2047, 0.482], ["O", 0.2705, 0.4576, 0.9535], ["Sc", 0.8581, 0.3717, 0.9021], ["O", 0.094, 0.7985, 0.5548], ["O", 0.6299, 0.0042, 0.5552], ["O", 0.9351, 0.567, 0.4865], ["O", 0.3511, 0.7121, 0.5329], ["O", 0.3494, 0.2467, 0.7234], ["Sc", 0.6186, 0.122, 0.6129], ["O", 0.442, 0.2443, 0.9549], ["Sc", 0.1124, 0.2207, 0.6111], ["Sc", 0.1798, 0.4794, 0.6023], ["O", 0.6556, 0.8021, 0.6199], ["Sc", 0.5691, 0.4129, 0.8366], ["Sc", 0.0056, 0.3564, 0.7817], ["Sc", 0.7995, 0.2547, 0.826], ["Sc", 0.7747, 0.8629, 0.8151], ["Sc", 0.9582, 0.4251, 0.5283], ["O", 0.8002, 0.8405, 0.6926], ["O", 0.2908, 0.9847, 0.729], ["O", 0.4726, 0.0289, 0.6414], ["Sc", 0.9849, 0.6761, 0.5919], ["O", 0.5287, 0.2824, 0.6346], ["O", 0.5435, 0.8272, 0.949], ["O", 0.998, 0.8303, 0.9551], ["O", 0.663, 0.1297, 0.6738], ["O", 0.7136, 0.9159, 0.8691], ["O", 0.4314, 0.38, 0.8745], ["Sc", 0.8857, 0.1072, 0.9225], ["O", 0.4537, 0.1725, 0.5675], ["O", 0.187, 0.7476, 0.7742], ["O", 0.7971, 0.775, 0.4787], ["O", 0.7897, 0.2105, 0.889], ["O", 0.3752, 0.1603, 0.8065], ["O", 0.6411, 0.615, 0.4561], ["O", 0.3083, 0.2438, 0.4837], ["Sc", 0.9871, 0.0499, 0.7545], ["Sc", 0.4709, 0.6063, 0.5659], ["Sc", 0.8709, 0.1324, 0.5753], ["O", 0.1629, 0.2782, 0.7985], ["O", 0.8763, 0.3612, 0.4596], ["O", 0.1117, 0.1525, 0.7225], ["Sc", 0.7532, 0.6872, 0.654], ["O", 0.0163, 0.6653, 0.7101], ["O", 0.8254, 0.3561, 0.7713], ["Sc", 0.5705, 0.1319, 0.5201], ["O", 0.4458, 0.709, 0.7703], ["O", 0.6125, 0.535, 0.7859], ["O", 0.9082, 0.9684, 0.5503], ["O", 0.4222, 0.5068, 0.4796], ["Sc", 0.3575, 0.5948, 0.6718], ["O", 0.7849, 0.7008, 0.7908], ["O", 0.9877, 0.5343, 0.7892], ["O", 0.7257, 0.234, 0.58], ["O", 0.2529, 0.1607, 0.6449], ["O", 0.5447, 0.8299, 0.6992], ["O", 0.2049, 0.9091, 0.6284], ["O", 0.7482, 0.6207, 0.7143], ["O", 0.7829, 0.9865, 0.9542], ["O", 0.0393, 0.5236, 0.5686], ["O", 0.7953, 0.4655, 0.948], ["Sc", 0.69, 0.4088, 0.5925], ["Sc", 0.3311, 0.3286, 0.9211], ["Sc", 0.6535, 0.9716, 0.7153], ["O", 0.5029, 0.002, 0.4857], ["Sc", 0.6395, 0.9413, 0.9208], ["O", 0.9944, 0.0896, 0.6237], ["Sc", 0.0771, 0.1778, 0.8471], ["O", 0.6244, 0.2581, 0.8153], ["O", 0.9659, 0.3254, 0.8512], ["O", 0.1249, 0.8233, 0.8669], ["O", 0.7868, 0.4835, 0.5485], ["O", 0.7524, 0.4353, 0.8507], ["Sc", 0.7936, 0.5212, 0.797], ["Sc", 0.9525, 0.8267, 0.5116], ["Sc", 0.1866, 0.0338, 0.6833], ["Sc", 0.7469, 0.8871, 0.5756], ["Sc", 0.2226, 0.3511, 0.6968], ["Sc", 0.0668, 0.9523, 0.5868], ["O", 0.1776, 0.0849, 0.5658], ["O", 0.1173, 0.141, 0.4563], ["O", 0.3939, 0.8991, 0.5751], ["O", 0.5357, 0.4423, 0.5687], ["Sc", 0.3137, 0.3031, 0.8321], ["O", 0.6292, 0.6209, 0.9785], ["Sc", 0.4362, 0.5333, 0.7602], ["Sc", 0.7452, 0.6327, 0.5177], ["Sc", 0.4652, 0.8421, 0.5218], ["O", 0.9351, 0.8818, 0.7832]]}, "definitions": "The barrier for holes is the channel's valence edge less the insulator's, and that for electrons is the insulator's conduction edge less the channel's. By our own rule, the glass's valence edge passes over one filled level for every 20 anions, which in oxides usually puts it 0.2 to 0.7 eV under the highest, and with nitrogen can put it further. Its conduction edge passes over up to as many empty levels that are spread over fewer than ten atoms.", "run_times": ["r²SCAN and HSE06 on the channel's crystal in our DFT code (8 atoms): 44 s on 16 vCPUs (Intel Xeon).", "melt, quench and vibrations of the glass with PET-MAD, 6 runs (105 atoms): 959 to 2,937 s each on 4 vCPUs (AMD EPYC, Intel Xeon).", "r²SCAN relaxation of the glass in our DFT code, 6 runs (105 atoms): 75 to 466 s each on 16 vCPUs (AMD EPYC, Intel Xeon).", "levels of the glass in our DFT code, once with HSE06 and twice with dielectric-dependent PBE0, 6 runs (105 atoms): 253 to 497 s each on 16 vCPUs (AMD EPYC).", "melt and quench of the insulator on the channel with PET-MAD, 10 runs (234 atoms): 575 to 1,744 s each on 16 vCPUs (AMD EPYC, Intel Xeon).", "r²SCAN relaxation of the stack in our DFT code, 10 runs (234 atoms): 236 to 399 s each on 16 vCPUs (AMD EPYC, Intel Xeon)."]}